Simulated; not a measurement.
{"series": "Core levels of the products of the adsorption of the methylaluminium chlorides on bare Ru(0001)", "what_changes": "the number of Cl", "about": "These values are gathered from the members' own records, and the series may have further members that aren't given here. A pair of members is compared in the methods that have both. The methods disagree on it if two put it in opposite orders, each by more than any stated margin, and it's otherwise too close to tell if one is within that margin. Signs are counted likewise. A percentage is null where the mean size is within the margin. Agreement between methods doesn't show that they're right.", "quantities": [{"quantity": "Al 2p3/2 binding energy from the Fermi level, in eV", "methods_and_checks": ["Plane-wave PAW DFT in VASP 6.6.1, as the difference of total energies with and without a core hole, corrected on a surface for the hole's periodic images. Each functional takes the same structure, which r²SCAN+rVV10 in our DFT code relaxed, mostly from a learned potential's proposal. Each element's binding energies are tied to one measured line, so the functionals' agreement on their size shows little, and it's their changes between members that test them. The runs have a frozen core, and on our test molecules r²SCAN's 2p shifts of Al, Si, P and S were on average 6 to 7% larger than all-electron PySCF's, by up to 0.6 eV, and some metals' were off by as large a share or more. A small shift whose initial- and final-state parts nearly cancel can be off by a larger one. A member with unlike atoms of an element gives the sort that its note names. Unless the quantity names an element, that atom can be of another element from one member to the next, as the one that binds comes first. Outside metals each face has its own zero, its vacuum level, so a change of binding energy between faces includes that of their potentials, and spectra wouldn't show it as it stands. Members can differ in their site and coverage, and their own records have the known errors."], "members": [{"member": "AlMe3", "note": "2p3/2 of Al in CH3Al, bonded to C, and to 3 Ru of the surface; its sort is unchecked against measurements", "r²SCAN": 72.16, "RPBE": 72.24, "PBEsol": 72.28}, {"member": "AlMe2Cl", "note": "2p3/2 of Al in CH3Al, bonded to C, and to 3 Ru of the surface; its sort is unchecked against measurements", "r²SCAN": 72.16, "RPBE": 72.24, "PBEsol": 72.28}, {"member": "AlMeCl2", "note": "2p3/2 of Al in CH3AlCl, bonded to C and Cl, and to 3 Ru of the surface; its sort is unchecked against measurements", "r²SCAN": 72.42, "RPBE": 72.48, "PBEsol": 72.47}, {"member": "AlCl3", "note": "2p3/2 of Al in AlCl2, bonded to 2 Cl, and to 3 Ru of the surface; its sort is unchecked against measurements", "r²SCAN": 72.99, "RPBE": 72.99, "PBEsol": 72.97}], "agreement": {"margin": 0.1, "all methods": {"on_each_member's_sign": {"agree": 4, "disagree": 0}, "on_each_pair's_order": {"agree": 5, "disagree": 0, "too_close_to_tell": 1}}, "RPBE against r²SCAN": {"on_each_member's_sign": {"agree": 4, "disagree": 0}, "on_each_pair's_order": {"agree": 5, "disagree": 0, "too_close_to_tell": 1}, "mean_difference": 0.055, "mean_absolute_difference_as_percent_of_the_mean_size": 0.1, "mean_absolute_difference_in_changes_between_members_as_percent_of_their_mean_size": 9.5}, "PBEsol against r²SCAN": {"on_each_member's_sign": {"agree": 4, "disagree": 0}, "on_each_pair's_order": {"agree": 5, "disagree": 0, "too_close_to_tell": 1}, "mean_difference": 0.0675, "mean_absolute_difference_as_percent_of_the_mean_size": 0.1, "mean_absolute_difference_in_changes_between_members_as_percent_of_their_mean_size": 17.8}}}, {"quantity": "shift of the named atom's line from the free molecule's, in eV", "methods_and_checks": ["Plane-wave PAW DFT in VASP 6.6.1, as the difference of total energies with and without a core hole, corrected on a surface for the hole's periodic images. Each functional takes the same structure, which r²SCAN+rVV10 in our DFT code relaxed, mostly from a learned potential's proposal. Each element's binding energies are tied to one measured line, so the functionals' agreement on their size shows little, and it's their changes between members that test them. The runs have a frozen core, and on our test molecules r²SCAN's 2p shifts of Al, Si, P and S were on average 6 to 7% larger than all-electron PySCF's, by up to 0.6 eV, and some metals' were off by as large a share or more. A small shift whose initial- and final-state parts nearly cancel can be off by a larger one. A member with unlike atoms of an element gives the sort that its note names. Unless the quantity names an element, that atom can be of another element from one member to the next, as the one that binds comes first. Outside metals each face has its own zero, its vacuum level, so a change of binding energy between faces includes that of their potentials, and spectra wouldn't show it as it stands. Members can differ in their site and coverage, and their own records have the known errors."], "members": [{"member": "AlMe3", "note": "2p3/2 of Al in CH3Al, bonded to C, and to 3 Ru of the surface; counted from free AlMe3's Al bonded to 3 C; its sort is unchecked against measurements", "r²SCAN": -2.13, "RPBE": -2.17, "PBEsol": -1.86}, {"member": "AlMe2Cl", "note": "2p3/2 of Al in CH3Al, bonded to C, and to 3 Ru of the surface; counted from free AlMe2Cl's Al bonded to 2 C and Cl; its sort is unchecked against measurements", "r²SCAN": -3.24, "RPBE": -3.23, "PBEsol": -2.91}, {"member": "AlMeCl2", "note": "2p3/2 of Al in CH3AlCl, bonded to C and Cl, and to 3 Ru of the surface; counted from free AlMeCl2's Al bonded to C and 2 Cl; its sort is unchecked against measurements", "r²SCAN": -4.07, "RPBE": -4.01, "PBEsol": -3.74}, {"member": "AlCl3", "note": "2p3/2 of Al in AlCl2, bonded to 2 Cl, and to 3 Ru of the surface; counted from free AlCl3's Al bonded to 3 Cl; its sort is unchecked against measurements", "r²SCAN": -4.61, "RPBE": -4.53, "PBEsol": -4.27}], "agreement": {"margin": 0.1, "all methods": {"on_each_member's_sign": {"agree": 4, "disagree": 0}, "on_each_pair's_order": {"agree": 6, "disagree": 0}}, "RPBE against r²SCAN": {"on_each_member's_sign": {"agree": 4, "disagree": 0}, "on_each_pair's_order": {"agree": 6, "disagree": 0}, "mean_difference": 0.0275, "mean_absolute_difference_as_percent_of_the_mean_size": 1.4, "mean_absolute_difference_in_changes_between_members_as_percent_of_their_mean_size": 5.0}, "PBEsol against r²SCAN": {"on_each_member's_sign": {"agree": 4, "disagree": 0}, "on_each_pair's_order": {"agree": 6, "disagree": 0}, "mean_difference": 0.318, "mean_absolute_difference_as_percent_of_the_mean_size": 9.0, "mean_absolute_difference_in_changes_between_members_as_percent_of_their_mean_size": 2.5}}}, {"quantity": "C 1s binding energy from the Fermi level, in eV", "methods_and_checks": ["Plane-wave PAW DFT in VASP 6.6.1, as the difference of total energies with and without a core hole, corrected on a surface for the hole's periodic images. Each functional takes the same structure, which r²SCAN+rVV10 in our DFT code relaxed, mostly from a learned potential's proposal. Each element's binding energies are tied to one measured line, so the functionals' agreement on their size shows little, and it's their changes between members that test them. The runs have a frozen core, and on our test molecules r²SCAN's 2p shifts of Al, Si, P and S were on average 6 to 7% larger than all-electron PySCF's, by up to 0.6 eV, and some metals' were off by as large a share or more. A small shift whose initial- and final-state parts nearly cancel can be off by a larger one. A member with unlike atoms of an element gives the sort that its note names. Unless the quantity names an element, that atom can be of another element from one member to the next, as the one that binds comes first. Outside metals each face has its own zero, its vacuum level, so a change of binding energy between faces includes that of their potentials, and spectra wouldn't show it as it stands. Members can differ in their site and coverage, and their own records have the known errors."], "members": [{"member": "AlMe3", "note": "1s of C in CH3, bonded to 3 H, and to 3 Ru of the surface; its sort is unchecked against measurements", "r²SCAN": 284.18, "RPBE": 284.25, "PBEsol": 284.3}, {"member": "AlMe2Cl", "note": "1s of C in CH3, bonded to 3 H, and to 3 Ru of the surface; its sort is unchecked against measurements", "r²SCAN": 284.11, "RPBE": 284.19, "PBEsol": 284.24}, {"member": "AlMeCl2", "note": "1s of C in CH3AlCl, bonded to 3 H and Al; its sort is unchecked against measurements", "r²SCAN": 282.95, "RPBE": 283.08, "PBEsol": 283.04}], "agreement": {"margin": 0.1, "all methods": {"on_each_member's_sign": {"agree": 3, "disagree": 0}, "on_each_pair's_order": {"agree": 2, "disagree": 0, "too_close_to_tell": 1}}, "RPBE against r²SCAN": {"on_each_member's_sign": {"agree": 3, "disagree": 0}, "on_each_pair's_order": {"agree": 2, "disagree": 0, "too_close_to_tell": 1}, "mean_difference": 0.0933, "mean_absolute_difference_as_percent_of_the_mean_size": 0.0, "mean_absolute_difference_in_changes_between_members_as_percent_of_their_mean_size": 4.9}, "PBEsol against r²SCAN": {"on_each_member's_sign": {"agree": 3, "disagree": 0}, "on_each_pair's_order": {"agree": 2, "disagree": 0, "too_close_to_tell": 1}, "mean_difference": 0.113, "mean_absolute_difference_as_percent_of_the_mean_size": 0.0, "mean_absolute_difference_in_changes_between_members_as_percent_of_their_mean_size": 3.3}}}, {"quantity": "shift from the substrate's own line, of a surface atom that the species has changed, in eV", "methods_and_checks": ["Plane-wave PAW DFT in VASP 6.6.1, as the difference of total energies with and without a core hole, corrected on a surface for the hole's periodic images. Each functional takes the same structure, which r²SCAN+rVV10 in our DFT code relaxed, mostly from a learned potential's proposal. Each element's binding energies are tied to one measured line, so the functionals' agreement on their size shows little, and it's their changes between members that test them. The runs have a frozen core, and on our test molecules r²SCAN's 2p shifts of Al, Si, P and S were on average 6 to 7% larger than all-electron PySCF's, by up to 0.6 eV, and some metals' were off by as large a share or more. A small shift whose initial- and final-state parts nearly cancel can be off by a larger one. A member with unlike atoms of an element gives the sort that its note names. Unless the quantity names an element, that atom can be of another element from one member to the next, as the one that binds comes first. Outside metals each face has its own zero, its vacuum level, so a change of binding energy between faces includes that of their potentials, and spectra wouldn't show it as it stands. Members can differ in their site and coverage, and their own records have the known errors."], "members": [{"member": "AlMe3", "note": "3d5/2 of surface Ru bonded to 9 Ru, and to C of the species; its sort is unchecked against measurements", "r²SCAN": -0.26, "RPBE": -0.25, "PBEsol": -0.23}, {"member": "AlMe2Cl", "note": "3d5/2 of surface Ru bonded to 9 Ru, and to C of the species; its sort is unchecked against measurements", "r²SCAN": -0.21, "RPBE": -0.2, "PBEsol": -0.18}, {"member": "AlMeCl2", "note": "3d5/2 of surface Ru bonded to 9 Ru, and to Cl and Al of the species; its sort is unchecked against measurements", "r²SCAN": -0.2, "RPBE": -0.19, "PBEsol": -0.17}, {"member": "AlCl3", "note": "3d5/2 of surface Ru bonded to 9 Ru, and to Cl of the species; its sort is unchecked against measurements", "r²SCAN": -0.26, "RPBE": -0.25, "PBEsol": -0.22}], "agreement": {"margin": 0.1, "all methods": {"on_each_member's_sign": {"agree": 4, "disagree": 0}, "on_each_pair's_order": {"agree": 0, "disagree": 0, "too_close_to_tell": 6}}, "RPBE against r²SCAN": {"on_each_member's_sign": {"agree": 4, "disagree": 0}, "on_each_pair's_order": {"agree": 0, "disagree": 0, "too_close_to_tell": 6}, "mean_difference": 0.01, "mean_absolute_difference_as_percent_of_the_mean_size": 4.3, "mean_absolute_difference_in_changes_between_members_as_percent_of_their_mean_size": null}, "PBEsol against r²SCAN": {"on_each_member's_sign": {"agree": 4, "disagree": 0}, "on_each_pair's_order": {"agree": 0, "disagree": 0, "too_close_to_tell": 6}, "mean_difference": 0.0325, "mean_absolute_difference_as_percent_of_the_mean_size": 14.0, "mean_absolute_difference_in_changes_between_members_as_percent_of_their_mean_size": null}}}, {"quantity": "Cl 2p3/2 binding energy from the Fermi level, in eV", "methods_and_checks": ["Plane-wave PAW DFT in VASP 6.6.1, as the difference of total energies with and without a core hole, corrected on a surface for the hole's periodic images. Each functional takes the same structure, which r²SCAN+rVV10 in our DFT code relaxed, mostly from a learned potential's proposal. Each element's binding energies are tied to one measured line, so the functionals' agreement on their size shows little, and it's their changes between members that test them. The runs have a frozen core, and on our test molecules r²SCAN's 2p shifts of Al, Si, P and S were on average 6 to 7% larger than all-electron PySCF's, by up to 0.6 eV, and some metals' were off by as large a share or more. A small shift whose initial- and final-state parts nearly cancel can be off by a larger one. A member with unlike atoms of an element gives the sort that its note names. Unless the quantity names an element, that atom can be of another element from one member to the next, as the one that binds comes first. Outside metals each face has its own zero, its vacuum level, so a change of binding energy between faces includes that of their potentials, and spectra wouldn't show it as it stands. Members can differ in their site and coverage, and their own records have the known errors."], "members": [{"member": "AlMe2Cl", "note": "2p3/2 of Cl, bonded to 3 Ru of the surface; its sort is unchecked against measurements", "r²SCAN": 198.89, "RPBE": 198.96, "PBEsol": 199.01}, {"member": "AlMeCl2", "note": "2p3/2 of Cl, bonded to 3 Ru of the surface; its sort is unchecked against measurements", "r²SCAN": 198.83, "RPBE": 198.9, "PBEsol": 198.95}, {"member": "AlCl3", "note": "2p3/2 of Cl, bonded to 3 Ru of the surface; its sort is unchecked against measurements", "r²SCAN": 198.8, "RPBE": 198.88, "PBEsol": 198.93}], "agreement": {"margin": 0.1, "all methods": {"on_each_member's_sign": {"agree": 3, "disagree": 0}, "on_each_pair's_order": {"agree": 0, "disagree": 0, "too_close_to_tell": 3}}, "RPBE against r²SCAN": {"on_each_member's_sign": {"agree": 3, "disagree": 0}, "on_each_pair's_order": {"agree": 0, "disagree": 0, "too_close_to_tell": 3}, "mean_difference": 0.0733, "mean_absolute_difference_as_percent_of_the_mean_size": 0.0, "mean_absolute_difference_in_changes_between_members_as_percent_of_their_mean_size": null}, "PBEsol against r²SCAN": {"on_each_member's_sign": {"agree": 3, "disagree": 0}, "on_each_pair's_order": {"agree": 0, "disagree": 0, "too_close_to_tell": 3}, "mean_difference": 0.123, "mean_absolute_difference_as_percent_of_the_mean_size": 0.1, "mean_absolute_difference_in_changes_between_members_as_percent_of_their_mean_size": null}}}]}